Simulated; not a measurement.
{"formula": "MgCoRh2C", "space_group": "P4/mmm", "property": "orbital make-up of the electronic states", "method": {"name": "r²SCAN, with Löwdin's projections of the states", "program": "our DFT code", "known_error": "In our tests on 61 crystals, our DFT code and VASP agreed within 0.05 eV on a centre and 1 point on a share nine times in ten, but another choice of orbitals often changes a share by 10 to 60% of itself, and typically moves a centre by 0.1 eV, or by 0.3 for an early metal's d and 0.7 for a metal's p."}, "notes": ["Our DFT code projects the states on free atoms' orbitals, made orthogonal by Löwdin's method, and our own script averages over energy, so counts and shares are approximate.", "A shell's centre is the mean energy of the middle 80% of its filled states, over all its element's atoms, and its marks are the means around their 10% and 90% points. Its count includes its share of the bonds, so a formally empty shell has one too.", "Energies are from the Fermi level, and states are counted down to −12 eV, or −17 for C 2p. A shell may have gaps between its marks, so its centre is a mean and needn't be a level. Weight in a distant band can pull a mark far out, and the centre too.", "Densities of states are of both spins, and are converged to about 5%, except beside narrow peaks and in dips. Those at the Fermi level are averaged over about 0.1 eV, so beside a steep edge they take in its tail.", "The rest of the states lies in shells that aren't named, such as most elements' outer s, or in no orbital, as between the atoms. Most metals' empty p shells aren't projected on, so their neighbours' counts and shares take in part of that weight.", "The remaining notes are on the crystal's structure and ground state.", "r²SCAN puts the magnetic metals Cr, Fe and Co too low in energy beside many of their compounds, so one that has been made can seem unstable, most of all where that element is among its competing phases.", "r²SCAN can give a metal moments that are too large, or that the real one lacks, and can choose the wrong order."], "structure": {"cell": {"a": 4.043, "c": 3.796}, "sites": [["Mg", "1a", 0, 0, 0], ["Co", "1c", 0.5, 0.5, 0], ["Rh", "2e", 0, 0.5, 0.5], ["C", "1d", 0.5, 0.5, 0.5]], "relaxed_in": "r²SCAN", "starting_structure": "a calculated one from the Alexandria database"}, "values": {"filled_shells": {"Co 3d": {"electrons_per_atom": 7.7, "centre_eV": -2.27, "lower_mark_eV": -4.5, "upper_mark_eV": -0.6}, "Rh 4d": {"electrons_per_atom": 8.2, "centre_eV": -2.89, "lower_mark_eV": -5.7, "upper_mark_eV": -1.1}, "C 2p": {"electrons_per_atom": 3.3, "centre_eV": -5.87, "lower_mark_eV": -7.5, "upper_mark_eV": -2.7}}, "states_at_the_fermi_level_per_eV_per_atom": 0.38, "mean_states_per_eV_per_atom_in_ranges_from_the_fermi_level": {"−1.5 to 0 eV": 0.85, "−0.3 to 0 eV": 0.49, "0 to 0.3 eV": 0.3, "0 to 1.5 eV": 0.51}, "shares_at_the_fermi_level_percent": {"Rh 4d": 48, "Co 3d": 39, "C 2p": 3, "the rest": 10}, "states_at_the_fermi_level_per_eV_per_atom_of_its_element": {"Co 3d": 0.73, "Rh 4d": 0.45, "C 2p": 0.061}}, "ground_state": {"method": "r²SCAN", "program": "our DFT code", "energy_above_hull_meV_per_atom": 38, "magnetic_order": "antiferromagnetic"}, "notes_on_the_results": {"notes": ["Within 1.5 eV of the Fermi level the density of states, per eV and atom and averaged over about 0.1 eV, is highest (1.40) at the lower end of that range. Within 1.5 eV of the Fermi level it is lowest (0.25) at +0.25 eV."]}, "run_times": {"this_property": ["Our DFT code, r²SCAN single point with density of states (10 atoms, 405 k-points, 2,176-point k-mesh for the density of states, spin-polarised): 40 s on 16 vCPUs (AMD EPYC)."]}}